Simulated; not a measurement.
{"formula": "V4Pt5Zn", "space_group": "P4/mmm", "property": "electric field gradients and quadrupole couplings", "method": {"name": "r²SCAN", "program": "dft", "known_error": "These runs use the DFT code's usual PAW data, as the ground state did."}, "notes": ["The gradients are for atoms at rest. Vzz is the tensor's principal value of largest size. A coupling is the size of eQVzz/h, for the isotope's tabulated quadrupole moment Q (Stone, IAEA, INDC(NDS)-0833, 2021). A site's number counts its element's sites in the structure's order.", "Spin–orbit coupling is left out, which can move the gradients at and beside Pt. In our tests it moved some heavy elements' by next to nothing, and Bi's in Bi₂Se₃ by over half.", "The gradients are those of the magnetic state, whose order, uneven filling of the orbitals or slight distortion can give a site a gradient or an asymmetry that the structure's symmetry forbids. Where it makes a site's atoms differ, the largest is given. An NQR line leaves out the hyperfine field of that order, which would split it."], "caution": "Some of these results are doubtful; see the notes after them.", "values": {"sites": {"V1": {"Vzz_1e21_V_per_m2": 2.44, "asymmetry": 0.0, "isotope": "51V", "quadrupole_coupling_size_MHz": 3.06, "highest_NQR_line_MHz": 0.656}, "V2": {"Vzz_1e21_V_per_m2": 1.51, "asymmetry": 0.0, "isotope": "51V", "quadrupole_coupling_size_MHz": 1.9, "highest_NQR_line_MHz": 0.407}, "Pt1": {"Vzz_1e21_V_per_m2": -4.13, "asymmetry": 0.0, "Vzz_axis": "along c"}, "Pt2": {"Vzz_1e21_V_per_m2": -2.66, "asymmetry": 0.0, "Vzz_axis": "along c"}, "Pt3": {"Vzz_1e21_V_per_m2": 14.4, "asymmetry": 0.0, "Vzz_axis": "along c"}, "Zn": {"Vzz_1e21_V_per_m2": -0.77, "asymmetry": 0.0, "isotope": "67Zn", "quadrupole_coupling_size_MHz": 2.27, "highest_NQR_line_MHz": 0.68}}}, "structure": {"cell": {"a": 2.732, "c": 19.054}, "sites": [["V", "2g", 0, 0, 0.1012], ["V", "2g", 0, 0, 0.3032], ["Pt", "1c", 0.5, 0.5, 0], ["Pt", "2h", 0.5, 0.5, 0.202], ["Pt", "2h", 0.5, 0.5, 0.4009], ["Zn", "1b", 0, 0, 0.5]], "relaxed_in": "r²SCAN", "starting_structure": "a calculated one from the Alexandria database"}, "ground_state": {"method": "r²SCAN", "program": "dft", "energy_above_hull_meV_per_atom": 30, "magnetic_order": "antiferromagnetic"}, "notes_on_the_results": {"notes": ["At Pt2, a coarser mesh of k-points changes the gradient by 6%.", "By Löwdin's projections in the DFT code, Pt1's d orbitals hold 8.88 electrons, and dxy + dx²−y² − (dxz + dyz)/2 − dz² is −0.03, with z along the axis of Vzz; Pt2's d orbitals hold 8.88 electrons, and dxy + dx²−y² − (dxz + dyz)/2 − dz² is −0.02, with z along the axis of Vzz; Pt3's d orbitals hold 9.06 electrons, and dxy + dx²−y² − (dxz + dyz)/2 − dz² is −0.06, with z along the axis of Vzz. These counts move charge from anions to cations, so they compare only between sites with like neighbours, and to about 0.03 electron. A positive imbalance makes Vzz more positive, but uneven p orbitals, which aren't counted, often outweigh it.", "The gradient at Pt1, Pt2 and Pt3 is what is left of large parts that cancel.", "At V1, V2 and Zn, a coarser mesh of k-points may change the gradient by up to a quarter, or by 0.04 × 10²¹ V/m² where it is small.", "We haven't compared a gradient at Pt1, Pt2 and Pt3 with measurement, so the known error doesn't cover it.", "The remaining notes are on the crystal's structure and ground state.", "Only some starts reach its moments, and DFT often gives such a metal moments that the real one lacks, so this one's may not be real."]}, "run_times": {"this_property": ["r²SCAN single point with electric field gradients (20 atoms, 648 k-points, spin-polarised): 3.9 min on 16 vCPUs (Intel Xeon).", "r²SCAN single point with electric field gradients on a coarser k-mesh as a check (20 atoms, 324 k-points, spin-polarised): 3.1 min on 4 vCPUs (Intel Xeon).", "r²SCAN single point (20 atoms, 392 k-points, spin-polarised): 63 s on 16 vCPUs (AMD EPYC).", "Together these used 91 vCPU-minutes."]}}